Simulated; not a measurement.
{"formula": "Sc2TiNi2", "space_group": "Immm", "property": "optical response and colour of a metal", "method": {"name": "r²SCAN", "program": "dft", "known_error": "In our tests on 21 metals, its reflectance near 633 nm missed the measured one by 4 percentage points in the median, but by 19 to 28 in copper, TiN and AuAl₂, and in an earlier test by 38 in VN."}, "notes": ["The spectrum is that of independent particles, without local fields or spin–orbit coupling. The free electrons' damping isn't calculated, but taken as 0.1 eV. The transitions between bands are smeared by 0.1 eV, and their lifetimes, which would smooth peaks and dips, are left out.", "A reflectance is a flat surface's at normal incidence, and the colour is that of its mirror reflection in daylight. They and ε are means over polarisations. The film is free-standing and has that mean ε, and the sunlight is AM1.5G. The sphere is far smaller than the wavelength, and a value for a range is a mean over photon energy. The dip is the lowest clear local minimum from 390 to 750 nm, and its place is only rough.", "The lowest plasmon is taken as the first energy at which ε₁ rises through zero with an ε₂ under 2, or under 5 if that zero is sharp. The strongest peak of energy loss can lie far higher. Over 8 eV ε₁ often grazes zero, so the plasmon can be many eV wide, and another zero could have counted. Its energy hasn't been tested against measurement."], "structure": {"cell": {"a": 3.978, "b": 5.234, "c": 8.048}, "sites": [["Sc", "4i", 0, 0, 0.2953], ["Ti", "2b", 0, 0.5, 0.5], ["Ni", "4g", 0, 0.2732, 0]], "relaxed_in": "r²SCAN", "starting_structure": "a calculated one from the Alexandria database"}, "values": {"unscreened_plasma_energy_of_free_electrons_eV": 3.04, "least_unscreened_plasma_energy_over_polarisations_eV": 2.94, "polarisation_of_plasmon_and_onset": "none, as they are those of the mean ε", "lowest_plasmon_eV": 14.11, "interband_onset_eV": null, "reflectance_percent": {"450 nm": 50, "550 nm": 52, "633 nm": 58, "650 nm": 59}, "permittivity_at_633_nm": {"ε1": -5.7, "ε2": 17}, "dip_in_reflectance": {"wavelength_nm": 510, "reflectance_percent": 49}, "interband_ε2": {"0.5 eV": 84, "0.75 eV": 55, "1 eV": 42, "1.25 eV": 36, "1.5 eV": 27, "2 eV": 16, "3 eV": 14, "5 eV": 5.9}, "plasmonic_quality_−ε1/ε2_at_633_nm": 0.33, "colour_CIELAB": {"L*": 78, "a*": 4, "b*": 3, "C*": 5}, "sunlight_absorbed_by_an_opaque_piece_percent": 40, "daylight_through_a_10_nm_film_percent": 29, "width_of_hyperbolic_range_eV": 0.0, "absorption_of_a_small_sphere_in_water_um2_per_um3": {"400 to 700 nm": 17, "700 to 1350 nm": 4.8}, "mean_interband_ε2_from_800_to_2500_nm": 46}, "ground_state": {"method": "r²SCAN", "program": "dft", "energy_above_hull_meV_per_atom": 88, "magnetic_order": "none"}, "notes_on_the_results": {"notes": ["The free electrons' plasma energy is 3.04 eV (3.2 along a, 3.0 along b and 2.9 along c). The mean ε₁ first rises through zero at 2.48 eV, but with an ε₂ of 14 that is too damped to count as a plasmon. The lowest zero that is sharp, or has little loss, is the plasmon at 14.11 eV.", "The mean ε₂ of the transitions between bands is already over 1 at 0.3 eV, the lowest energy that is looked at, so no onset is given. A clear window, in which it stays under 1 just above the plasmon, is looked for only where the plasmon lies under 5 eV.", "At 633 nm, by axis, ε is −1.4 + 16i along a, −8.6 + 19i along b and −7.1 + 17i along c. Depending on the polarisation, it reflects 51% along a, 63% along b and 61% along c, a contrast of 12 points.", "The absorption of a small sphere of it in water has no strong, clear peak between 0.5 and 5 eV, but rises to 89 μm² per μm³ by 5 eV. The sphere's plasmon needs ε₁ near −3.5 and a small ε₂.", "From 2.04 eV to 2.81 eV, ε₁ is negative for one polarisation and positive for another, and that is the widest of several such stretches. But to count as hyperbolic it has to be larger in size than ε₂ in both, and no such range is 0.05 eV wide. Within that stretch it comes nearest at 2.44 eV, where ε is 3.8 + 16i along a, −4.8 + 15i along b and 0.41 + 12i along c."]}, "run_times": {"this_property": ["r²SCAN single point with independent-particle optics (5 atoms, 756 k-points, 378-point k-mesh for the optics, 88 bands, k·p interpolation between the k-points): 96 s on 4 vCPUs (Intel Xeon)."]}}